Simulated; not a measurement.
{"formula": "NaCoIO6", "space_group": "P312", "property": "band gap", "method": {"name": "HSE06, without phonons or spin–orbit coupling, but for the values that name the coupling", "program": "dft", "known_error": "In our tests on 44 magnetic insulators of 3d metals, HSE06 missed the measured gap, mostly an edge of absorption, by 0.7 eV on average, and was usually too wide."}, "notes": ["The least direct gap is taken within one spin.", "Whether the gap is direct is judged in the zone of the magnetic cell, which is twice as large as the crystal's primitive cell and folds its bands.", "Excitations within a partly filled d shell can absorb light far below this gap.", "That is with the moments along c, and is only an estimate, since a magnet's band edges may be other states in the two methods.", "The remaining notes are on the crystal's structure and ground state.", "r²SCAN can choose the wrong magnetic order, or give one to a crystal that really has none."], "caution": "The crystal's structure or ground state is in some doubt; see the notes after the results.", "values": {"band_gap_eV": 2.95, "gap_type": "indirect, but nearly direct", "least_direct_gap_eV": 2.97, "band_gap_with_spin_orbit_eV": 2.95, "sizes_of_the_largest_moments_within_atomic_spheres_μB": {"Co": 0.89}}, "structure": {"cell": {"a": 4.952, "c": 5.182}, "sites": [["Na", "1a", 0, 0, 0], ["Co", "1d", "1/3", "2/3", 0.5], ["I", "1f", "2/3", "1/3", 0.5], ["O", "6l", 0.0039, 0.3769, 0.7031]], "relaxed_in": "r²SCAN", "starting_structure": "a calculated one from the Alexandria database"}, "ground_state": {"method": "r²SCAN", "program": "dft", "energy_above_hull_meV_per_atom": 16, "band_gap_eV": 0.76, "band_gap_with_spin_orbit_eV": 0.76, "magnetic_order": "ferromagnetic", "kind_of_order_is_decided_in_this_method": false}, "notes_on_the_results": {"notes": ["Both edges belong to the minority spin.", "Spin–orbit coupling doesn't change the gap in r²SCAN on this structure, and so is taken not to change HSE06's.", "The remaining notes are on the crystal's structure and ground state.", "The magnetic order is undecided, since the lowest states are too close to rank with confidence.", "The gap depends on the order: in r²SCAN and on the same k-points, another state, with opposed spins and no net moment, has a gap that is 0.12 eV wider.", "A distortion to a lower symmetry strains the crystal by up to 0.6% and shifts atoms by up to 0.06 Å, which is averaged out in the structure that is given."]}, "run_times": {"this_property": ["HSE06 single point with band energies (18 atoms, 36 k-points, bands at 7 k-points, spin-polarised): 2.1 min on 16 vCPUs (Intel Xeon)."]}}